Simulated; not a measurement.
{"material": "A free film of polar orthorhombic (Pca2₁) HfO2 with (111) faces, 5 layers of cations thick, at its crystal's own lattice, with 1 × (O added as a peroxide) on each face of the cell", "series": ["A free film of polar orthorhombic (Pca2₁) HfO2 with (111) faces, 5 layers of cations thick, at its crystal's own lattice, with both faces ended alike. What changes is the ending.", "A free film of HfO2 with faces that come from the fluorite cube's {111}, 5 layers of cations thick, at its crystal's own lattice, with 1 × (O added as a peroxide) on each face of the cell. What changes is the phase and its face.", "A free film of a compound in the phase polar orthorhombic (Pca2₁) with (111) faces, 5 layers of cations thick, at its crystal's own lattice, with 1 × (O added as a peroxide) on each face of the cell. What changes is the compound.", "A free film of polar orthorhombic (Pca2₁) HfO2 with (111) faces, 5 layers of cations thick, at its crystal's own lattice, with n × (O added as a peroxide) on each face of the cell. What changes is the number n."], "method": "Plane-wave PAW DFT in VASP 6.6.1, with static nuclei and a 600 eV cutoff, on a neutral periodic film of Hf20O42 with 14 Å of vacuum and a dipole correction. It was cut from the crystal's r²SCAN+rVV10 structure (indexed on a cell of 5.225, 5.015 and 5.038 Å at 90.0°, 90.0° and 90.0°), with a face of 7.108 × 7.242 Å at 60.8°. Energies are on a 1×2 k-mesh that is shifted off Γ. Levels are on a 2×2 one with Γ, which can miss a band's edge, and so are HSE06's energies, as differences from r²SCAN+rVV10's. One-shot HSE06 is HSE06's energy and levels on r²SCAN+rVV10's orbitals, without self-consistency. There is no vibrational energy, substrate or electrode. The learned potential PET-MAD, with an electrostatic term of ours, relaxed 1066 arrangements of a face on 1 cut of the crystal, with the inside held, and then 48 whole films. It also relaxed 3 starts made from the forms that like films take at another thickness or strain, in a smaller cell or in a like compound. With steps from PET-MAD, r²SCAN+rVV10 relaxed 3 structures, and this is the lowest that keeps the phase. The others ended +0.11 and +0.12 eV from it. No larger cell was searched, and no other phase unless this film or a like one fell into it. Every atom was free, with no symmetry. The other functionals' values are single points on that structure and on its crystal's. By our own marks, a film keeps its phase if at most a twentieth of its middle layers' bonds break, as few are new, and as vectors they lie within 0.35 Å of the crystal's on average. A bond that moves by over 1.2 Å counts as broken.", "known_errors": ["We have no measured energy for this sort of ending.", "The crystals' ionisation energies in HSE06, one-shot or self-consistent, against 9 from photoemission on oxides and GaN: 7% off on average (our mark is 10%), and 3 are too large in size; the changes between them are 71% off (mark 50%), and 24 of 27 go the right way. This missed our marks.", "A search with twice the effort, from another seed, found a lower form, by over 0.02 J/m², in 3 of 34 films with an ending or moved ions that keep their phase. The largest gain was 0.09 J/m², or 8% of their mean surface energy.", "The records give the forms so found, but a film with no such start may have missed as much.", "In PBEsol, Quantum ESPRESSO's energies for each area differ from VASP's by 1.1% on average, in 82 of our bare films.", "On average over the 348 of our bare HfO2 films that had both, one-shot HSE06 differs from self-consistent HSE06 by 0.3% in the energy for each area, +0.05 eV (+0.6%) in the ionisation energy and +0.13 eV (+2.5%) in the gap.", "Another code, our DFT code, with its own PAW files, puts the polar, antipolar and tetragonal crystals' r²SCAN+rVV10 energies over the monoclinic's within 2.1 meV per cation of VASP's, and within 3.5%."], "doubts": ["Some of these results are doubtful; see the notes after them."], "thickness_at_the_crystal's_density_nm": 1.47, "r²SCAN+rVV10_phase": "Of the 53 bonds that its middle has as cut, it has broken 0, and it has made 0 new. As vectors they lie 0.12 Å from the crystal's. The coordination there is 6.6. So it keeps its phase.", "energies": {"about": "The film's energy over that of its crystal and the gases, for the area of its two faces, so it's their mean. The cell takes up 1 O2, as free molecules at 0 K.", "excess_energy_J_per_m2": {"r²SCAN+rVV10": 1.792, "r²SCAN": 1.567, "PBEsol": 1.446, "LDA": 1.588, "one-shot HSE06": 1.473, "spread_as_percent_of_the_main_value": 19}, "the_compound's_usual_phase": "monoclinic (P2₁/c)", "the_film's_energy_over_that_phase's_crystal_and_the_gases_meV_per_cation": {"r²SCAN+rVV10": 547.2, "r²SCAN": 501.1, "PBEsol": 465.5, "LDA": 493.8, "one-shot HSE06": 484.9}, "its_own_crystal's_part_of_that_meV_per_cation": {"r²SCAN+rVV10": 44.8, "r²SCAN": 61.7, "PBEsol": 60.0, "LDA": 48.6, "one-shot HSE06": 71.9}, "coverage": "2.23 × (O added as a peroxide) per nm²", "energy_of_the_change_from_the_bare_film_eV": {"for": "each (O added as a peroxide)", "r²SCAN+rVV10": 0.081, "r²SCAN": 0.184, "PBEsol": 0.068, "LDA": -0.227, "one-shot HSE06": 0.327, "methods_agree_on_the_sign": "no"}}, "r²SCAN+rVV10_stress": {"about": "The film's stress beyond its crystal's, as the mean of its two faces. It's positive where a face would shrink, and x is along the cell's first axis.", "excess_stress_N_per_m": {"xx": 3.7, "yy": 3.36, "xy": 0.13}}, "r²SCAN+rVV10_polarisation": {"the_crystal's_bound_charge_by_formal_charges": "0.91 e on each face of the cell (33 μC/cm²), positive on the bottom", "cations'_mean_shift_against_the_anions_along_x_y_and_the_normal_A": {"in_the_crystal": [0.204, -0.114, -0.168], "in_the_film's_middle": [0.195, -0.096, -0.059]}, "about_that_shift": "The film's is the crystal's, plus the mean change in each middle cation's offset from the centre of the 8 anions that are its nearest in the unstrained crystal. ", "that_shift_in_the_middle_along_the_crystal's_as_percent_of_it": 73}, "levels_eV": {"the_top's_vacuum_over_the_bottom's": {"r²SCAN+rVV10": 2.51, "r²SCAN": 2.52, "PBEsol": 2.3, "LDA": 2.29}, "about_the_edges": "Against the vacuum beside each face. The film's own edges are its last filled and first empty levels, wherever in the film they lie. The crystal's edges are those of the bulk, placed by the mean potential at the middle layers' cations, so they leave out surface states and confinement.", "the_film's_own_edges": {"r²SCAN+rVV10": {"top": {"ionisation_energy": 7.0, "electron_affinity": 5.44}, "bottom": {"ionisation_energy": 4.49, "electron_affinity": 2.93}, "gap": 1.56}, "one-shot HSE06": {"top": {"ionisation_energy": 7.85, "electron_affinity": 4.8}, "bottom": {"ionisation_energy": 5.34, "electron_affinity": 2.29}, "gap": 3.05}}, "the_crystal's_edges": {"r²SCAN+rVV10": {"top": {"ionisation_energy": 8.94, "electron_affinity": 3.97}, "bottom": {"ionisation_energy": 6.43, "electron_affinity": 1.46}, "gap": 4.98}, "one-shot HSE06": {"top": {"ionisation_energy": 9.7, "electron_affinity": 3.47}, "bottom": {"ionisation_energy": 7.19, "electron_affinity": 0.96}, "gap": 6.23}}, "change_in_the_crystal's_ionisation_energy_from_the_bare_film_as_the_faces'_mean": {"r²SCAN+rVV10": 0.29, "one-shot HSE06": 0.29, "methods_agree_on_the_sign": "yes"}, "a_triplet's_energy_over_this_state_in_r²SCAN+rVV10": "about 3.1. "}, "r²SCAN+rVV10_structure": {"about": "Coordinations are Hoppe's effective ones, with their weighted bond lengths. An anion's charge is Bader's, with its hydrogens'. A face's anions are those down to 1.2 Å under its outer layer of cations.", "space_group_within_0.05_A": "P1", "its_cut_leaves_two_like_faces": false, "the_crystal": {"coordination": 6.8, "bond_A": 2.131, "bader_charge_e": 2.67, "anions": ["4 O on 3 cations at 2.10 Å, -1.32 e", "4 O on 4 cations at 2.17 Å, -1.34 e"]}, "layers_of_cations_from_the_top": {"coordination": [6.1, 6.6, 6.6, 6.6, 6.2], "bond_A": [2.123, 2.12, 2.122, 2.121, 2.137], "bader_charge_e": [2.65, 2.67, 2.67, 2.66, 2.65]}, "spacings_between_them_A": [2.935, 2.96, 2.959, 2.98], "their_changes_from_the_crystal's_percent": [-0.1, 0.7, 0.7, 1.4], "each_face's_anions_and_any_foreign_ones_inside": {"top": ["1 O on 2 cations at 1.98 Å, -1.25 e", "4 O on 3 cations at 2.13 Å, -1.32 e", "2 O on 4 cations at 2.18 Å, -1.33 e", "1 O of a peroxide on 1 cation at 2.06 Å, -0.59 e", "1 O of a peroxide on 2 cations at 2.17 Å, -0.74 e"], "bottom": ["5 O on 3 cations at 2.15 Å, -1.33 e", "2 O on 4 cations at 2.18 Å, -1.34 e", "2 O of a peroxide on 2 cations at 2.23 Å, -0.70 e"]}, "cell_A": [[7.108, 0.0, 0.0], [3.538, 6.319, 0.0], [0.0, 0.0, 28.8]], "fractional_positions": {"O": "0.4064 0.3730 0.7570; 0.2656 0.2885 0.7421; 0.7498 0.9378 0.7308; 0.3010 0.8670 0.7264; 0.8089 0.3240 0.7256; 0.1314 0.6499 0.6977; 0.6615 0.6764 0.6812; 0.1282 0.1877 0.6692; 0.5229 0.2585 0.6676; 0.9327 0.9605 0.6387; 0.4016 0.6308 0.6290; 0.9775 0.5412 0.6243; 0.4678 0.9902 0.6231; 0.8024 0.3329 0.5983; 0.3253 0.3529 0.5776; 0.7832 0.8665 0.5678; 0.1815 0.9443 0.5648; 0.5860 0.6366 0.5365; 0.0572 0.3249 0.5254; 0.6426 0.2245 0.5217; 0.1273 0.6754 0.5208; 0.4605 0.0185 0.4969; 0.9876 0.0369 0.4750; 0.4416 0.5479 0.4647; 0.8315 0.6362 0.4619; 0.2464 0.3208 0.4335; 0.7164 0.0102 0.4230; 0.3062 0.9082 0.4193; 0.7886 0.3603 0.4175; 0.1177 0.7041 0.3967; 0.6482 0.7214 0.3698; 0.1011 0.2372 0.3616; 0.5038 0.3131 0.3580; 0.9114 0.0124 0.3304; 0.3606 0.7054 0.3261; 0.9651 0.5905 0.3168; 0.4396 0.0483 0.3145; 0.7713 0.3965 0.2795; 0.3018 0.4063 0.2671; 0.7674 0.9047 0.2608; 0.1473 0.0082 0.2546; 0.3490 0.8096 0.2430", "Hf": "0.9779 0.9976 0.7073; 0.4630 0.5324 0.7045; 0.4715 0.0155 0.7004; 0.9795 0.4756 0.6997; 0.6524 0.6728 0.6056; 0.6437 0.1657 0.6033; 0.1392 0.2111 0.5985; 0.1257 0.7048 0.5967; 0.3185 0.3559 0.5028; 0.3074 0.8453 0.4998; 0.7983 0.8991 0.4974; 0.7847 0.3889 0.4931; 0.9795 0.0380 0.3997; 0.9641 0.5347 0.3978; 0.4571 0.5814 0.3939; 0.4455 0.0750 0.3907; 0.6284 0.7291 0.2966; 0.1196 0.2772 0.2934; 0.6282 0.2013 0.2932; 0.1137 0.7549 0.2851"}}, "notes_on_the_results": {"doubts": ["By formal charges, the crystal's polarisation and any moved ions leave over 11 μC/cm² on each face. So its energy and stress include those of the field and the changed polarisation throughout it, and aren't its faces' own."]}, "run_times": ["a crystal's r²SCAN+rVV10 relaxation in VASP, with steps from PET-MAD (12 atoms): 430 s on 8 vCPUs (AMD EPYC).", "a search of the faces with the learned potential PET-MAD, 5 runs (60 to 62 atoms): 342 to 908 s each on 16 vCPUs (AMD EPYC, Intel Xeon).", "a film's r²SCAN+rVV10 relaxation in VASP, with steps from PET-MAD, 6 runs (60 to 62 atoms): 640 to 1,628 s each on 16 vCPUs (AMD EPYC, Intel Xeon).", "relaxations with the learned potential PET-MAD, 3 runs (60 to 62 atoms): 39 to 81 s each on 8 vCPUs (AMD EPYC, Intel Xeon).", "a film's single points in VASP, in r²SCAN+rVV10, r²SCAN, PBEsol and the LDA, with Bader's charges by critic2, 2 runs (60 to 62 atoms): 958 to 1,042 s each on 16 vCPUs (AMD EPYC, Intel Xeon).", "a film's r²SCAN+rVV10 single point in VASP, as a triplet (62 atoms): 1,805 s on 16 vCPUs (AMD EPYC).", "a film's one-shot HSE06 single point in VASP, after one in r²SCAN+rVV10, 2 runs (60 to 62 atoms): 1,053 to 1,443 s each on 16 vCPUs (AMD EPYC).", "a crystal's single points in VASP, in r²SCAN+rVV10, r²SCAN, PBEsol and the LDA, with Bader's charges by critic2, 2 runs (12 atoms): 207 to 257 s each on 8 vCPUs (AMD EPYC).", "a crystal's one-shot HSE06 single point in VASP, after one in r²SCAN+rVV10, 3 runs (12 atoms): 124 to 188 s each on 8 vCPUs (AMD EPYC).", "a crystal's r²SCAN+rVV10 relaxation in VASP, with steps from PET-MAD (12 atoms): 473 s on 16 vCPUs (AMD EPYC).", "a crystal's single points in VASP, in r²SCAN+rVV10, r²SCAN, PBEsol and the LDA, with Bader's charges by critic2 (12 atoms): 176 s on 16 vCPUs (AMD EPYC).", "a molecule's r²SCAN+rVV10 relaxation in VASP, with steps from PET-MAD, and its single points in the other functionals (2 atoms): 832 s on 16 vCPUs (AMD EPYC)."]}